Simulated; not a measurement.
{"title": "A matched pair for the selective deposition of HfO₂: HfI₄, with Si(nPr)(OMe)₃ as the inhibitor, on Cu(111) and on HfO₂", "precursor": "HfI₄ [hafnium tetraiodide]", "inhibitor": "Si(nPr)(OMe)₃ [trimethoxy(propyl)silane]", "co-reactant": "H₂O [water]", "series": ["Selective deposition: each precursor, after Si(nPr)(OMe)₃ [trimethoxy(propyl)silane], on two surfaces. The first is bare Cu(111), and the second is amorphous HfO₂ with 6.7 OH per nm²", "Selective deposition: HfI₄ [hafnium tetraiodide], after each inhibitor, on two surfaces. The first is bare Cu(111), and the second is amorphous HfO₂ with 6.7 OH per nm²"], "method": "Plane-wave PAW DFT, on periodic slabs. Learned potentials quenched any glass and proposed the poses and paths, and r²SCAN+rVV10 refined the lowest, so it gives the structures, bond lengths and charges. The other functionals' energies are single points on those structures, with hybrids only where the slab has a gap. A lower pose or path may exist, and only a few sorts of first reaction were searched. On a layer those were up to three sorts at what is left of the surface, and one attack on the inhibitor.", "known_errors": "Such calculations failed our test of whether they predict a measured selectivity. A kinetic rule, which we fixed beforehand, turned their energies into a call of growth on one surface, on the other, or with no selectivity. It was right for 22 of 50 published cases (44%), where always saying “no selectivity” is right for 25. Of the 25 selective cases it got 6 and had 3 backwards, and it called 9 of the other 25 selective. Where all the functionals agreed it was right for 19 of 38. On 24 further cases it got 11, as does that same guess. This tests the slabs, the energies and that rule together, and says nothing of any one energy's accuracy. The simpler comparisons of rates that are given here weren't tested themselves, and neither they nor the methods' agreement should be read as a forecast of whether or where a film grows. Each surface is one small, ideal patch, which is taken to stay as it is. A rate is that of the most reactive site that was found, however scarce, so a face with few such sites can seem as reactive as one with many. Steps, grain boundaries, dirt, later reactions, the precursor's decomposition in the gas and the growth of nuclei are left out, so a ratio of first steps' rates isn't a film's selectivity. This method's transition states missed our check against measurements: r²SCAN+rVV10 put 18 of 19, mostly of small molecules on silicon and metals, lower against the gas than experiments do, and was off by 0.38 eV on average (76% of their mean size, or 3.7 decades in a rate at 250 °C), and rev-vdW-DF2 by 0.30 eV (59%). A second check judged r²SCAN+rVV10's mean errors by pass marks that we fixed beforehand. Its measurements are mostly of small molecules, and its desorptions mostly of weakly bound ones, near 200 K. The 55 free-energy barriers to desorption from metals were 22% off, mostly too high, which passes, but is no better than guessing one value for all (rev-vdW-DF2 was 30% off, mostly too low, and misses). Without Au and Ag r²SCAN+rVV10's error is 32%, which would miss. The 31 on bare oxides and graphite were 18% off, which passes (rev-vdW-DF2 was 29% off, and misses). The 20 prefactors of desorption were 1.5 decades off, mostly too high, which only just passes, but is no better than guessing one value for all. The 16 free-energy barriers to a first reaction on metals were 26% off, mostly too low, which misses (rev-vdW-DF2 was 26% off, mostly too low, and misses). The 14 free-energy barriers to a layer's decomposition on metals were 51% off, mostly too high, which misses, and is no better than guessing one value for all (rev-vdW-DF2 was 50% off, and misses). The worst was four times too high, in a perfect layer that left its fragments no free site, and 3 more layers gave no value. The 10 chances that a precursor reacts at a collision were 4.2 decades off, too high in 8, which misses, and is no better than guessing one value for all (rev-vdW-DF2 was 4.0 decades off, too high in 8, and misses). About half of those references are our estimates from the dose that saturates a face, whereas the calculation is for its best site. The 12 chances that H₂ or CH₄ reacts at a collision with a metal were 1.6 decades off, too high in 12, which passes (rev-vdW-DF2 was 1.0 decades off, too high in 10, and passes). The 43 full layers' densities were 27% off, which misses. On metals the outcome was right for 42 of 43 molecules that react on heating, and 18 of 27 that leave whole, which misses. Another 5 of its slowest cases hadn't ended. No rate was checked for a precursor of Mo, Ru or Hf, on a native oxide, or for any precursor on a layer.", "definitions": "Energies are electronic ones, in eV, with no zero-point term. A binding energy, a top and a reaction energy count from the surface and the molecule apart, and are negative where they lie lower. A reaction's top is its highest saddle, or what stands in for one, and its products may lie higher still. Its barrier is that top above the whole molecule's bound state, as it's given. No barrier was searched between that state and the gas or a path's start, so the desorption barrier is taken as the binding's size. A reaction's values are those of the site where its path was followed, and its product may lie lower at another. A table of the fastest reaction's rates takes each method's own fastest at each temperature. But on a layer each reaction's way in from the gas was followed too, and gives the top where it's the harder step. A layer's loss counts from the intact layer, with any co-reactant apart. It's that of one of the better-held molecules, so a weaker one may go sooner, and the last ones later. A method that has no value for it is given r²SCAN+rVV10's in the fates. Those and the uptakes are a freshly dosed layer's, before any co-reactant. A star marks what is bound to the surface, and ·H a molecule or ligand that has taken up a hydrogen.", "rates": {"about": "Rates are by transition-state theory, from each named method's energies on r²SCAN+rVV10's structures, with a value for each temperature. The spread is the range of the methods' logarithms. rev-vdW-DF2 and optB88-vdW are close kin, so their agreement shows little. Gases are ideal, with their translation, rigid rotation, symmetry number and spin. Calculated vibrations are r²SCAN+rVV10's harmonic ones, of the whole molecule and of the surface's light atoms that it engages. A small imaginary one counts as real, and any under 50 cm⁻¹ is raised to that. Vibrations from the clean face are r²SCAN+rVV10's harmonic ones for the same sort of state without the inhibitor, so they leave out any entropy that crowding takes. Estimated vibrations come from a rule of ours, which turns a gas's rigid motions into soft vibrations and is fitted to calculated ones, so their prefactors are only typical ones. On 919 calculated states, most of them outside that fit, it misses the free energy's thermal part by 12% on average (about 13-fold in a rate at 280 °C), and by far more with bulky ligands, so it's shifted to match a like calculated state where there is one. Every site is taken to cover 0.2 nm², to match the calculated one, to ignore its neighbours and to trap each molecule that strikes it while it's empty. Desorption follows from that by detailed balance. “At once” marks a constant over kT/h, about 10¹³ s⁻¹, where this theory fails and no spread is given. A reaction's rate is how fast an unreacted site is converted for good, if that were its only reaction. A product can fall back until its by-product leaves, or until a further step uses it up, which is assumed to take a second. Only the time that a site spends unreacted is counted, so a rate can exceed that step's. A layer's group that leaves as a molecule counts as lost only once it's in the gas. An H atom that splits off an arriving molecule on a metal is assumed not to return. The rate includes the wait for a molecule, so it can't exceed the collisions, and methods that all reach that limit may still differ on the barrier. Tunnelling, other conformers and a weakly bound molecule's free gliding are left out, so the spread isn't the whole error. These are single steps on an ideal face, and not rates of growth.", "celsius": [150, 250, 350], "pressures_Pa": {"precursor": 10, "inhibitor": 100, "co-reactant": 100}}, "surfaces": {"Cu(111)": {"is": "bare Cu(111)", "work_function_eV": {"r²SCAN+rVV10": 4.93}}, "HfO₂": {"is": "amorphous HfO₂ with 6.7 OH per nm²", "note": "This is one patch of 1.2 nm² of one glass, whose sites differ from each other and from other patches'.", "slab's_band_edges_from_the_vacuum_eV": {"r²SCAN+rVV10": {"highest_filled": -5.69, "lowest_empty": -1.4}, "HSE06-D3(BJ)": {"highest_filled": -6.39, "lowest_empty": -1.07}}}}, "precursor_on_the_clean_surfaces": {"Cu(111)": {"cell": "0.88 nm², 64 atoms before the gas, 4×4 k-points and 510 eV", "whole_molecule": {"held_by": "7 bonds between its Hf and the face's Cu and 8 bonds between its I and the face's Cu", "shortest_distances_Å": {"its Hf to the face's Cu": 2.39, "its I to the face's Cu": 2.74}, "its_most_stretched_bond": "Hf–I, by 10%", "bader_charge_of_the_bound_molecule_e": -0.05, "binding_energy_eV": {"r²SCAN+rVV10": -2.83, "rev-vdW-DF2": -2.14, "optB88-vdW": -2.1, "spread": "0.73 eV (26%)"}, "vibrations": "calculated", "desorption": {"log10_prefactor_per_second_at_250_C": 17.4, "log10_rate_constant_per_second": {"r²SCAN+rVV10": [-15.0, -8.8, -4.6], "rev-vdW-DF2": [-6.8, -2.1, 1.0], "optB88-vdW": [-6.3, -1.8, 1.3], "spread": [8.7, 7.0, 5.9]}}}, "fastest_reaction_by_r²SCAN+rVV10_at_250_C": {"equation": "HfI₄ → HfI₃* + I*", "doubts": ["Some of these results are doubtful; see the notes after them."], "sort": "scission of its Hf–I bond", "lengths_at_its_top_Å": {"Hf–I, parting": 3.89}, "bader_charge_of_the_gas's_atoms_at_its_end_e": 0.03, "reaction_energy_eV": {"r²SCAN+rVV10": -2.74, "rev-vdW-DF2": -2.12, "optB88-vdW": -2.14, "spread": "0.62 eV (23%)"}, "vibrations": "calculated", "log10_prefactor_per_second_at_250_C": 12.3, "notes_on_the_results": {"doubts": ["By r²SCAN+rVV10 at 250 °C its product mostly falls back, so its rate rests on the assumed further step, and would be higher if that is quicker, as when its parts move apart on the metal or one of them desorbs."]}}}, "HfO₂": {"cell": "1.19 nm², 105 atoms before the gas, 1×1 k-points and 540 eV", "whole_molecule": {"held_by": "2 bonds between its Hf and the face's O, 1 bond between its I and the face's Hf and 1 hydrogen bond between its I and the face's H", "shortest_distances_Å": {"its Hf to the face's O": 2.12, "its I to the face's Hf": 3.34, "its I to the face's H": 2.65}, "its_most_stretched_bond": "Hf–I, by 9%", "bader_charge_of_the_bound_molecule_e": -0.06, "binding_energy_eV": {"r²SCAN+rVV10": -2.93, "rev-vdW-DF2": -2.4, "optB88-vdW": -2.66, "HSE06-D3(BJ)": -3.43, "ωB97M-V": -3.24, "spread": "1.03 eV (35%)"}, "vibrations": "calculated", "desorption": {"log10_prefactor_per_second_at_250_C": 18.2, "log10_rate_constant_per_second": {"r²SCAN+rVV10": [-15.3, -8.9, -4.6], "rev-vdW-DF2": [-9.0, -3.8, -0.3], "optB88-vdW": [-12.1, -6.3, -2.4], "HSE06-D3(BJ)": [-21.3, -13.7, -8.6], "ωB97M-V": [-19.0, -11.9, -7.1], "spread": [12.3, 9.9, 8.3]}}}, "fastest_reaction_by_r²SCAN+rVV10_at_250_C": {"equation": "O–H* + HfI₄ → O–HfI₃* + HI", "sort": "exchange of its I with the face's O–H", "lengths_at_its_top_Å": {"O–H, parting": 1.58, "H–I, forming": 1.71, "Hf–O, forming": 1.9}, "reaction_energy_with_the_by_product_in_the_gas_eV": {"r²SCAN+rVV10": -1.89, "rev-vdW-DF2": -1.6, "optB88-vdW": -1.78, "HSE06-D3(BJ)": -2.25, "ωB97M-V": -2.11, "spread": "0.65 eV (34%)"}, "desorption_barrier_of_the_by_product_eV": {"r²SCAN+rVV10": 0.52, "rev-vdW-DF2": 0.42, "optB88-vdW": 0.55, "HSE06-D3(BJ)": 0.69, "ωB97M-V": 0.59, "spread": "0.27 eV (52%)"}, "vibrations": "calculated and estimated", "log10_prefactor_per_second_at_250_C": 12.4}, "other_reactions": [{"equation": "HfI₄ → HfI₃* + I*", "r²SCAN+rVV10": {"reaction_energy_eV": -2.54}, "notes_on_the_results": {"doubts": ["At 250 °C its product mostly falls back."]}}]}}, "inhibitor_on_the_clean_surfaces": {"Cu(111)": {"cell": "1.48 nm², 108 atoms before the gas, 3×3 k-points and 540 eV", "whole_molecule": {"held_by": "no bond or hydrogen bond, going by distances", "shortest_distances_Å": {"its O to the face's Cu": 2.24}, "bader_charge_of_the_bound_molecule_e": -0.05, "binding_energy_eV": {"r²SCAN+rVV10": -1.28, "rev-vdW-DF2": -0.89, "optB88-vdW": -1.09, "spread": "0.39 eV (30%)"}, "vibrations": "calculated", "desorption": {"log10_prefactor_per_second_at_250_C": 18.7, "log10_rate_constant_per_second": {"r²SCAN+rVV10": [4.3, 7.1, 8.9], "rev-vdW-DF2": [9.0, 10.9, 12.1], "optB88-vdW": [6.6, 8.9, 10.5], "spread": [4.7, 3.8, 3.2]}}}, "fastest_reaction_by_r²SCAN+rVV10_at_250_C": {"equation": "Si(nPr)(OMe)₃ → C₆H₁₅O₃Si* + H*, by C–H scission", "doubts": ["Some of these results are doubtful; see the notes after them."], "sort": "scission of one of its C–H bonds", "lengths_at_its_top_Å": {"C–H, parting": 1.71}, "bader_charge_of_the_gas's_atoms_at_its_end_e": -0.66, "reaction_energy_eV": {"r²SCAN+rVV10": -0.72, "rev-vdW-DF2": -0.12, "optB88-vdW": -0.22, "spread": "0.60 eV (83%)"}, "vibrations": "calculated and estimated", "log10_prefactor_per_second_at_250_C": 12.2, "notes_on_the_results": {"doubts": ["By r²SCAN+rVV10 at 250 °C its H could return within a second, so its rate holds only if that H is carried off.", "Its reaction energy is that of a lower form of the product, to which no way was calculated."]}}, "other_reactions": [{"equation": "Si(nPr)(OMe)₃ → Si(nPr)(OMe)₂* + OMe*", "doubts": ["Some of these results are doubtful; see the notes after them."], "r²SCAN+rVV10": {"reaction_energy_eV": -0.55}, "notes_on_the_results": {"doubts": ["At 250 °C its product mostly falls back.", "Its reaction energy is that of a lower form of the product, to which no way was calculated."]}}]}, "HfO₂": {"cell": "1.19 nm², 105 atoms before the gas, 1×1 k-points and 540 eV", "whole_molecule": {"held_by": "1 bond between its O and the face's Hf and 1 hydrogen bond between its O and the face's H", "shortest_distances_Å": {"its O to the face's Hf": 2.37, "its O to the face's H": 1.99}, "bader_charge_of_the_bound_molecule_e": 0.01, "binding_energy_eV": {"r²SCAN+rVV10": -1.54, "rev-vdW-DF2": -1.2, "optB88-vdW": -1.58, "HSE06-D3(BJ)": -1.63, "ωB97M-V": -1.67, "spread": "0.47 eV (31%)"}, "vibrations": "calculated", "desorption": {"log10_prefactor_per_second_at_250_C": 20.7, "log10_rate_constant_per_second": {"r²SCAN+rVV10": [3.7, 7.0, 9.2], "rev-vdW-DF2": [7.8, 10.3, 12.0], "optB88-vdW": [3.3, 6.7, 8.9], "HSE06-D3(BJ)": [2.7, 6.2, 8.5], "ωB97M-V": [2.2, 5.7, 8.1], "spread": [5.6, 4.6, 3.9]}}}, "fastest_reaction_by_r²SCAN+rVV10_at_250_C": {"equation": "O–H* + Si(nPr)(OMe)₃ → O–Si(nPr)(OMe)₂* + MeOH", "sort": "exchange of its OMe with the face's O–H", "lengths_at_its_top_Å": {"O–H, parting": 1.24, "Si–O, parting": 1.88, "H–O, forming": 1.19, "Si–O, forming": 1.64}, "reaction_energy_with_the_by_product_in_the_gas_eV": {"r²SCAN+rVV10": -0.8, "rev-vdW-DF2": -0.69, "optB88-vdW": -0.84, "HSE06-D3(BJ)": -0.94, "ωB97M-V": -0.83, "spread": "0.25 eV (31%)"}, "the_same_with_the_product_settled_to_a_lower_form_which_the_rates_do_not_use_eV": {"r²SCAN+rVV10": -1.09, "rev-vdW-DF2": -0.87, "optB88-vdW": -1.13, "HSE06-D3(BJ)": -1.22, "ωB97M-V": -1.2, "spread": "0.35 eV (32%)"}, "desorption_barrier_of_the_by_product_eV": {"r²SCAN+rVV10": 1.14, "rev-vdW-DF2": 1.02, "optB88-vdW": 1.12, "HSE06-D3(BJ)": 1.05, "ωB97M-V": 1.12, "spread": "0.12 eV (11%)"}, "vibrations": "calculated", "log10_prefactor_per_second_at_250_C": 10.9}, "other_reactions": [{"equation": "Si(nPr)(OMe)₃ → Si(nPr)(OMe)₂* + OMe*, with further changes of bonds", "r²SCAN+rVV10": {"reaction_energy_eV": -1.93}, "notes_on_the_results": {"doubts": ["At 250 °C its product mostly falls back.", "Bonds other than its own changed too, and the energies include that.", "A path with a saddle 0.19 eV lower was passed over, for its poorer product or its other stages."]}}]}}, "inhibitor_layers": {"Cu(111)": {"form": "a layer of SiC₆H₁₅O₃ from Si(nPr)(OMe)₃, held by C–Cu and O–Cu bonds (Si(nPr)(OMe)₃ → SiC₆H₁₅O₃* + ½ H₂)", "molecules_in_the_cell": 3, "molecules_per_nm2": 2.0, "height_Å": 6.2, "bonds_to_the_face": {"C–Cu": {"for_each_molecule": 1.0, "mean_Å": 2.05}}, "share_of_the_face_hidden_from_above": 0.94, "widest_opening_from_above_Å": 1.5, "widest_opening_with_one_missing_Å": 4.8, "energy_of_adding_the_first_eV": {"r²SCAN+rVV10": -0.35, "rev-vdW-DF2": 0.07, "optB88-vdW": -0.09, "spread": "0.42 eV (120%)"}, "notes_on_the_results": {"doubts": ["By r²SCAN+rVV10 this form wouldn't be taken up in 100 s at 100 Pa and then stay for a second, between 100 and 300 °C, so the layer may not form.", "At 200 °C, with the inhibitor at 100 Pa and what it gives off at 0.1 Pa, this layer's free energy is about 1.4 eV a cell above that of the clean face, by r²SCAN+rVV10 and a lone molecule's thermal terms. So it would fill only with more of the inhibitor, or less of that gas."]}}, "HfO₂": {"form": "a layer of SiC₅H₁₃O₂ from Si(nPr)(OMe)₃, held by Si–O bonds, in place of some of the face's H (Si(nPr)(OMe)₃ + H* → SiC₅H₁₃O₂* + CH₄O)", "molecules_in_the_cell": 3, "molecules_per_nm2": 2.5, "height_Å": 4.5, "bonds_to_the_face": {"Si–O": {"for_each_molecule": 1.0, "mean_Å": 1.61}, "O–Hf": {"for_each_molecule": 0.7, "mean_Å": 2.52}}, "hydrogen_bonds": {"the face's O–H to its O": {"for_each_molecule": 0.7, "mean_Å": 1.82}}, "share_of_the_face_hidden_from_above": 0.96, "widest_opening_from_above_Å": 1.4, "widest_opening_with_one_missing_Å": 4.1, "face's_protons_left_in_the_cell": {"O–H": 5}, "energy_of_adding_the_first_eV": {"r²SCAN+rVV10": -1.0, "rev-vdW-DF2": -0.85, "optB88-vdW": -1.1, "HSE06-D3(BJ)": -1.19, "ωB97M-V": -1.07, "spread": "0.34 eV (34%)"}, "loss_by_heat": {"equation": "C₅H₁₃O₃Si* + H* → C₅H₁₄O₃Si", "doubts": ["Some of these results are doubtful; see the notes after them."], "note": "In r²SCAN+rVV10 its top is crossed far faster than this, and the rate is set by the escape of what leaves.", "reaction_energy_with_the_by_product_adsorbed_eV": {"r²SCAN+rVV10": 1.12, "rev-vdW-DF2": 0.99, "optB88-vdW": 1.06, "HSE06-D3(BJ)": 1.07, "ωB97M-V": 1.21, "spread": "0.22 eV (20%)"}, "reaction_energy_with_the_by_product_in_the_gas_eV": {"r²SCAN+rVV10": 2.25, "rev-vdW-DF2": 1.91, "optB88-vdW": 2.3, "HSE06-D3(BJ)": 2.2, "ωB97M-V": 2.36, "spread": "0.45 eV (20%)"}, "vibrations": "calculated", "log10_rate_per_molecule_per_second": {"r²SCAN+rVV10": [-3.9, 1.1, 4.4], "rev-vdW-DF2": [0.2, 4.3, 6.5], "optB88-vdW": [-4.5, 0.5, 3.9], "HSE06-D3(BJ)": [-3.2, 1.6, 4.8], "ωB97M-V": [-5.2, 0.0, 3.4], "spread": [5.4, 4.3, 3.1]}, "notes_on_the_results": {"doubts": ["A stretch of its way has no located saddle, and a higher one may lie there.", "The layer is crowded, in that its weakest molecule gains 0.5 eV less than a lone one in r²SCAN+rVV10. Any one molecule's loss can relieve that, so a fast loss may only thin the layer."]}}, "loss_by_H₂O": {"equation": "C₅H₁₃O₃Si* + H₂O → C₅H₁₄O₃Si + OH*", "doubts": ["Some of these results are doubtful; see the notes after them."], "reaction_energy_with_the_by_product_in_the_gas_eV": {"r²SCAN+rVV10": 0.92, "rev-vdW-DF2": 0.76, "optB88-vdW": 1.06, "HSE06-D3(BJ)": 0.99, "ωB97M-V": 1.02, "spread": "0.30 eV (33%)"}, "vibrations": "calculated", "log10_rate_per_molecule_per_second": {"r²SCAN+rVV10": [-0.5, -0.1, 0.2], "rev-vdW-DF2": [-1.5, -0.9, -0.6], "optB88-vdW": [-1.6, -0.5, -0.2], "HSE06-D3(BJ)": [-1.9, -1.3, -0.9], "ωB97M-V": [-1.8, -1.2, -0.7], "spread": [1.4, 1.2, 1.1]}, "notes_on_the_results": {"doubts": ["The layer is crowded, in that its weakest molecule gains 0.5 eV less than a lone one in r²SCAN+rVV10. Any one molecule's loss can relieve that, so a fast loss may only thin the layer."]}}}}, "precursor_on_a_full_layer": {"Cu(111)": "It wasn't calculated, since this layer isn't shown to stay at any of these temperatures, by any of the methods.", "HfO₂": {"note": "These take the layer as given, though r²SCAN+rVV10 doesn't show it to stay at 250 or 350 °C.", "cell": "1.19 nm², with 165 atoms in the slab and its layer, 1×1 k-points and a cutoff of 540 eV", "not_searched": ["The clean face's reaction HfI₄ → HfI₃* + I* wasn't searched here.", "The products of an attack at the O that anchors the inhibitor, with a ligand going to the face's Hf didn't keep their bonds as DFT relaxed them."], "whole_molecule": {"held_by": "no bond or hydrogen bond, going by distances", "shortest_distances_Å": {"its I to an inhibitor's H": 3.15}, "height_of_its_Hf_above_the_undisturbed_layer's_highest_heavy_atom_Å": 1.8, "bader_charge_of_the_bound_molecule_e": 0.04, "binding_energy_eV": {"r²SCAN+rVV10": -0.54, "rev-vdW-DF2": -0.48, "optB88-vdW": -0.74, "HSE06-D3(BJ)": -0.78, "ωB97M-V": -0.66, "spread": "0.30 eV (56%)"}, "vibrations": "estimated", "desorption": {"log10_rate_constant_per_second": {"r²SCAN+rVV10": [12.7, "at once", "at once"], "rev-vdW-DF2": ["at once", "at once", "at once"], "optB88-vdW": [10.3, 11.8, 12.7], "HSE06-D3(BJ)": [9.8, 11.4, 12.4], "ωB97M-V": [11.3, 12.5, "at once"]}}}}}, "precursor_on_a_layer_with_one_molecule_missing": {"Cu(111)": "It wasn't calculated, since this layer isn't shown to stay at any of these temperatures, by any of the methods.", "HfO₂": {"note": "These take the layer as given, though r²SCAN+rVV10 doesn't show it to stay at 250 or 350 °C.", "cell": "1.19 nm², with 145 atoms in the slab and its layer, 1×1 k-points and a cutoff of 540 eV", "doubts": ["Some of these results are doubtful; see the notes after them."], "not_searched": ["The clean face's reaction HfI₄ → HfI₃* + I* wasn't searched here.", "The products of an attack at the O that anchors the inhibitor, with a ligand going to the face's Hf didn't keep their bonds as DFT relaxed them."], "whole_molecule": {"held_by": "bonding of its Hf to the face's O", "shortest_distances_Å": {"its Hf to the face's O": 2.05}, "height_of_its_Hf_above_the_undisturbed_layer's_highest_heavy_atom_Å": -1.0, "bader_charge_of_the_bound_molecule_e": -0.04, "binding_energy_eV": {"r²SCAN+rVV10": -1.37, "rev-vdW-DF2": -1.17, "optB88-vdW": -1.54, "HSE06-D3(BJ)": -1.87, "ωB97M-V": -1.72, "spread": "0.70 eV (51%)"}, "vibrations": "estimated", "desorption": {"log10_prefactor_per_second_at_250_C": 18.9, "log10_rate_constant_per_second": {"r²SCAN+rVV10": [2.3, 5.5, 7.7], "rev-vdW-DF2": [4.8, 7.5, 9.3], "optB88-vdW": [0.4, 3.9, 6.3], "HSE06-D3(BJ)": [-3.6, 0.7, 3.6], "ωB97M-V": [-1.8, 2.2, 4.9], "spread": [8.4, 6.8, 5.7]}}}, "notes_on_the_results": {"doubts": ["Other bonds changed too, or an inhibitor was pushed up, and the energies include that."]}}}, "comparison": {"about": "These are calculated steps on ideal slabs, and no forecast of whether or where a film grows, even where the methods agree. A rule that we built on such steps called 22 of 50 published cases of selective deposition rightly (44%), where always saying “no selectivity” gets 25. What follows comes from the same states as the rates above. The precursor's uptake is how often an empty site gains it for at least a second. Where the bound molecule stays that long, every collision is assumed to count, less any that a calculated saddle before that state turns back. Otherwise it's the collisions times the chance of its likeliest reaction that leaves its central atom there. It has a range where a product can fall back or carry that atom off, or where the whole molecule, if it ignored its neighbours, would fill most sites but leaves within a second, as the further step that uses that state up takes a second or no time. Where r²SCAN+rVV10 has a by-product leave within that second, its calculated exit is the further step, and gives no range. By our own criterion the inhibitor stays where a lone molecule takes the layer's form within 100 s at 100 Pa, and then can't return to the gas within a second. A form that loses an H to a metal, or an acidic one to a bare metallic nitride's N or a metal's adsorbed O (whose hop to the metal is assumed), stays instead unless it's over 0.2 eV uphill in free energy, with that H adsorbed or gone as H₂ at 0.1 Pa, and always where we lack the H's energy. The layer is then taken to be complete, unless heat removes one of its molecules, or takes one over the top of a scission on a metal (other than a β hydrogen's), within a second, which may only thin it, and the precursor then has no rate. Nor has it where a form that wouldn't last crosses such a top, or loses one of two fragments other than H, sooner than it returns to the gas. Otherwise, where no form stays the surface is taken to be clean, though a few molecules may still break there, and where only another form does, whose layer wasn't calculated, the precursor has no rate. A layer is full by our own cut-off on what a further molecule gains, and a missing molecule's site is as it was before the inhibitor came. Further bonds, cross-links and reactions of a molecule's leftover ligands are left out, and only a few sorts of loss were searched. A form that has given off a by-product is assumed not to return, though on a hydroxylated oxide it might, by taking a neighbouring OH's proton.", "the_inhibitor's_fate": {"Cu(111)": {"r²SCAN+rVV10": ["doesn't stay", "doesn't stay", "doesn't stay"], "rev-vdW-DF2": ["doesn't stay", "doesn't stay", "doesn't stay"], "optB88-vdW": ["doesn't stay", "doesn't stay", "doesn't stay"]}, "HfO₂": {"r²SCAN+rVV10": ["stays", "thins or decomposes", "thins or decomposes"], "rev-vdW-DF2": ["thins or decomposes", "thins or decomposes", "thins or decomposes"], "optB88-vdW": ["stays", "thins or decomposes", "thins or decomposes"], "HSE06-D3(BJ)": ["stays", "thins or decomposes", "thins or decomposes"], "ωB97M-V": ["stays", "stays", "thins or decomposes"]}}, "log10_of_the_precursor's_uptake_on_Cu(111)_over_that_on_HfO₂": {"without the inhibitor": {"r²SCAN+rVV10": [0.0, 0.0, 0.0], "rev-vdW-DF2": [0.0, 0.0, -0.9], "optB88-vdW": [0.0, 0.0, -0.8], "spread": [0.0, 0.0, 0.9]}}, "at_250_C": {"the inhibitor": "By r²SCAN+rVV10, on Cu(111) the inhibitor doesn't stay, and on HfO₂ it thins or decomposes. On HfO₂ heat removes a better-held molecule of the layer in very roughly 10^-1 s (C₅H₁₃O₃Si* + H* → C₅H₁₄O₃Si, +2.2 eV), which may only thin it, as it's crowded. What that leaves can differ from the calculated gap. On HfO₂ H₂O removes a better-held molecule of the layer in about 10^0 s (C₅H₁₃O₃Si* + H₂O → C₅H₁₄O₃Si + OH*, +0.9 eV), which may only thin it, as it's crowded. What that leaves can differ from the calculated gap. By ωB97M-V, on HfO₂ it stays.", "without the inhibitor": "By r²SCAN+rVV10, on Cu(111) the precursor binds by 2.8 eV and stays, and is assumed to be taken up at every collision, which is an upper limit, as any barrier on its way in is left out. On HfO₂ the precursor binds by 2.9 eV and stays, and is assumed to be taken up at every collision, which is an upper limit, as any barrier on its way in is left out. Its calculated uptake is within tenfold on the two by all 3 methods. It's over 1 s⁻¹ on both by all 3 methods."}}}